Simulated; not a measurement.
{"formula": "Fe2B", "space_group": "I4/mcm", "property": "relaxed structure and ground state", "method": {"name": "PBE0", "program": "dft", "in_general": "The crystal is relaxed with density functional theory in a plane-wave PAW code, using PBE0, a hybrid functional with a quarter of exact exchange, with spin. DFT starts from a learned potential's guess (PET-MAD or PET-OMat) where that lies near the starting structure, and from the starting structure too where the guess goes far. A few collinear magnetic orders are tried wherever a moment survives, and the relaxation keeps the starting symmetry unless such an order lowers it. All this is at 0 K, for perfectly ordered crystals, without zero-point energy, spin–orbit coupling, a Hubbard U or long-range dispersion forces. Here r²SCAN relaxes each crystal first and searches its magnetic orders. PBE0 then relaxes it again on a coarser k-mesh, and its energy is corrected to the usual mesh by the change that r²SCAN shows between the two. In HSE06, where we tested it, that leaves an error of about 2 meV per atom in an insulator, and up to 20 in a metal. Where both functionals give a crystal no moments and a gap of over 0.15 eV, and r²SCAN shows that the coarser mesh displaces its structure, that is corrected in the same way.", "caveats": ["In a magnetic alloy or element, PBE0 has several states of the d orbitals, and one of lower symmetry may lie below this one. In our tests in HSE06 one did in four of eight such metals, by 0.04 to 0.21 eV per atom. Opposed spins can themselves lower the symmetry and reach such a state, so the difference between the two orders may be off by as much."]}, "notes": ["In a magnetic alloy or element, PBE0 has several states of the d orbitals, and one of lower symmetry may lie below this one. In our tests in HSE06 one did in four of eight such metals, by 0.04 to 0.21 eV per atom. Opposed spins can themselves lower the symmetry and reach such a state, so the difference between the two orders may be off by as much.", "PBE0 began from r²SCAN's result, and ran on a coarser k-mesh. Its energy is corrected to the usual mesh by the change that r²SCAN shows between the two, which in a metal leaves it uncertain by 5 to 20 meV per atom."], "structure": {"cell": {"a": 5.108, "c": 4.305}, "sites": [["Fe", "8h", 0.166, 0.666, 0], ["B", "4a", 0, 0, 0.25]], "relaxed_in": "PBE0", "starting_structure": "a measured one from the Crystallography Open Database", "before_relaxation": {"space_group": "I4/mcm", "cell": {"a": 5.109, "c": 4.249}, "sites": [["Fe", "8h", 0.1661, 0.6661, 0], ["B", "4a", 0, 0, 0.25]]}}, "values": {"volume_Å3_per_atom": 9.36, "density_g_per_cm3": 7.24, "formation_energy_eV_per_atom": -0.158, "band_gap_eV": 0.0, "magnetic_order": "ferromagnetic", "net_spin_moment_μB_per_formula_unit": 5.0, "largest_atomic_spin_moment_μB": 2.75}, "measured": ["Measured at an unlisted temperature: a = 5.109 Å and c = 4.249 Å (Anisotropy in single-crystal refractory compounds, Proceedings of an international symposium 1, 3, 1968; COD 1511153). The relaxed volume is 1.3% larger. In the measured cell, the relaxed fractional coordinates put every atom within 0.01 Å of its measured place."], "notes_on_the_results": {"notes": ["Relaxed Fe₂B: space group I4/mcm, 6 atoms in the primitive cell, 9.36 Å³ per atom, 7.24 g/cm³", "Neighbours: Fe has 4 B at 2.19 Å and 11 Fe at 2.40 to 2.74 Å. B has 2 B at 2.15 Å and 8 Fe at 2.19 Å.", "Formation energy: −0.158 eV per atom, from ferromagnetic bcc Fe (space group Im-3m) and α-rhombohedral B (space group R-3m).", "Magnetism: ferromagnetic, with a net moment of 5.00 μB per formula unit (μ₀M = 2.075 T). The moments within atomic spheres, whose radii are about 0.4 of each atom's shortest bond and so grow with it, are Fe 2.75, B −0.28 μB. r²SCAN searched the magnetic orders from ten collinear starts, and its best with opposed spins was then relaxed in PBE0 too. In PBE0 that lies 164 meV per Fe above parallel spins, give or take 30 on these k-meshes. In r²SCAN itself, the best order with opposed spins lies 164 meV per Fe above parallel spins.", "r²SCAN had relaxed the crystal to 9.15 Å³ per atom.", "Band gap (PBE0): none, so it is a metal."]}, "run_times": {"this_calculation": ["r²SCAN single point, 17 runs: from 4 s (6 atoms, 9×9×9 k-mesh, light settings) to 33 s (6 atoms, 12×12×12 k-mesh, spin-polarised) on 4 vCPUs, summing to 2.9 min.", "r²SCAN single point, 2 runs (spin-polarised): 11 s (12 atoms, 768 k-points) and 15 s (24 atoms, 192 k-points, light settings) on 16 vCPUs.", "r²SCAN relaxation, 3 runs (spin-polarised): from 5 s (6 atoms, 9×9×9 k-mesh, 6 steps) to 24 s (12 atoms, 350 k-points, 9 steps) on 16 vCPUs (Intel Xeon), summing to 45 s.", "r²SCAN relaxation (12 atoms, 375 k-points, spin-polarised, 6 steps): 3 s on one H100 GPU.", "PBE0 single point, 4 runs (spin-polarised): from 83 s (6 atoms, 6×6×6 k-mesh) to 8.8 min (12 atoms, 108 k-points) on 16 vCPUs, summing to 20 min.", "PBE0 relaxation, 2 runs (spin-polarised, 6 steps): 2.1 min (6 atoms, 6×6×6 k-mesh) and 13 min (12 atoms, 108 k-points) on 16 vCPUs (AMD EPYC).", "Together these used 9.9 vCPU-hours and 3 s of an H100."]}}